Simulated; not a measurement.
{"formula": "TaSbS4", "space_group": "P2/m", "property": "Mössbauer parameters", "of": {"nucleus": "121Sb"}, "method": {"name": "r²SCAN+rVV10", "program": "dft", "known_error": "In our tests its isomer shifts missed 16 measured ones by 0.5 mm/s on average, and its quadrupole couplings missed 83 measured ones of various elements, three of them Sb's, by 10% in the median."}, "notes": ["The parameters are for atoms at rest. Velocities are for the γ ray of 37.13 keV. The coupling is eQVzz, for the ground level's tabulated quadrupole moment Q of −543 mb (Stone, IAEA, INDC(NDS)-0833, 2021).", "The isomer shift is against InSb, from the density at the nucleus by a straight line that is fitted to the measured shifts of 16 sites. In our tests that line put InSb itself at +0.47 mm/s, and not at zero. How well it ranks similar crystals hasn't been tested.", "Spin–orbit coupling is left out, which can move the gradients at and beside Ta and Sb. In our tests it moved some heavy elements' by next to nothing, and Bi's in Bi₂Se₃ by over half."], "values": {"sites": {"Sb": {"isomer_shift_mm_per_s": -6.07, "quadrupole_coupling_mm_per_s": -1.83, "Vzz_1e21_V_per_m2": 4.16, "asymmetry": 0.37, "Vzz_axis": "at 68° to its shortest bond (to S)"}}}, "structure": {"cell": {"a": 6.544, "b": 3.587, "c": 6.29, "beta": 110.56}, "sites": [["Ta", "1a", 0, 0, 0], ["Sb", "1e", 0.5, 0.5, 0], ["S", "2m", 0.218, 0, 0.7566], ["S", "2n", 0.2354, 0.5, 0.2375]], "relaxed_in": "r²SCAN+rVV10", "starting_structure": "a calculated one from the Alexandria database"}, "ground_state": {"method": "r²SCAN+rVV10", "program": "dft", "energy_above_hull_meV_per_atom": 31, "magnetic_order": "none"}, "notes_on_the_results": {"notes": ["By Löwdin's projections, Sb's valence shell holds 1.82 s and 2.29 p electrons, of which the p orbital along the axis of Vzz holds 0.75 electrons, and the two across it 0.77 each on average. These counts move charge from anions to cations, so they compare only between sites with like neighbours, and to about 0.03 electron. In our tests an imbalance of under 0.2 electron followed the gradient poorly. In a few test crystals an s electron was worth about −19 mm/s of shift, and a p electron +1."]}, "run_times": {"this_property": ["r²SCAN+rVV10 single point with electric field gradients, 2 runs (6 atoms): 12 s (1,296 k-points) and 18 s (2,860 k-points) on 16 vCPUs (AMD EPYC).", "r²SCAN+rVV10 single point (6 atoms, 616 k-points): 10 s on 16 vCPUs (AMD EPYC).", "Together these used 11 vCPU-minutes."]}}